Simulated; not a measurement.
{"formula": "TaPt6Al", "space_group": "P4/mmm", "property": "electric field gradients and quadrupole couplings", "method": {"name": "r²SCAN", "program": "dft", "known_error": "These runs use's own PAW data, which differ from the ground state's."}, "notes": ["The gradients are for atoms at rest. Vzz is the tensor's principal value of largest size. A coupling is the size of eQVzz/h, for the isotope's tabulated quadrupole moment Q (Stone, IAEA, INDC(NDS)-0833, 2021). A site's number counts its element's sites in the structure's order.", "Spin–orbit coupling is left out, which can move the gradients at and beside Ta and Pt. In our tests it moved some heavy elements' by next to nothing, and Bi's in Bi₂Se₃ by over half."], "caution": "Some of these results are doubtful; see the notes after them.", "values": {"sites": {"Ta": {"Vzz_1e21_V_per_m2": 0.4, "asymmetry": 0.0, "isotope": "181Ta", "quadrupole_coupling_size_MHz": 30.9, "highest_NQR_line_MHz": 6.62}, "Pt1": {"Vzz_1e21_V_per_m2": -7.58, "asymmetry": 0.0, "Vzz_axis": "along c"}, "Pt2": {"Vzz_1e21_V_per_m2": -13.8, "asymmetry": 0.0, "Vzz_axis": "along c"}, "Pt3": {"Vzz_1e21_V_per_m2": -12.2, "asymmetry": 0.08, "Vzz_axis": "at right angles to c"}, "Al": {"Vzz_1e21_V_per_m2": 0.16, "asymmetry": 0.0, "isotope": "27Al", "quadrupole_coupling_size_MHz": 0.575, "highest_NQR_line_MHz": 0.173}}}, "structure": {"cell": {"a": 3.941, "c": 7.836}, "sites": [["Ta", "1a", 0, 0, 0], ["Pt", "1c", 0.5, 0.5, 0], ["Pt", "1d", 0.5, 0.5, 0.5], ["Pt", "4i", 0, 0.5, 0.2481], ["Al", "1b", 0, 0, 0.5]], "relaxed_in": "r²SCAN", "starting_structure": "a calculated one from the Alexandria database"}, "ground_state": {"method": "r²SCAN", "program": "dft", "energy_above_hull_meV_per_atom": 1, "magnetic_order": "none"}, "notes_on_the_results": {"notes": ["By Löwdin's projections in the DFT code, Pt1's d orbitals hold 8.94 electrons, and dxy + dx²−y² − (dxz + dyz)/2 − dz² is −0.08, with z along the axis of Vzz; Pt2's d orbitals hold 9.03 electrons, and dxy + dx²−y² − (dxz + dyz)/2 − dz² is +0.02, with z along the axis of Vzz; Pt3's d orbitals hold 8.97 electrons, and dxy + dx²−y² − (dxz + dyz)/2 − dz² is −0.03, with z along the axis of Vzz. These counts move charge from anions to cations, so they compare only between sites with like neighbours, and to about 0.03 electron. A positive imbalance makes Vzz more positive, but uneven p orbitals, which aren't counted, often outweigh it.", "The gradient at Pt1, Pt2 and Pt3 is what is left of large parts that cancel.", "At Ta and Al, a coarser mesh of k-points may change the gradient by up to a quarter, or by 0.04 × 10²¹ V/m² where it is small.", "We haven't compared a gradient at Pt1, Pt2 and Pt3 with measurement, so the known error doesn't cover it."]}, "run_times": {"this_property": ["r²SCAN single point with electric field gradients (8 atoms, 3,150 k-points): 77 s on 4 vCPUs (Intel Xeon).", "r²SCAN single point with electric field gradients on a coarser k-mesh as a check (8 atoms, 1,536 k-points): 63 s on 4 vCPUs (Intel Xeon).", "r²SCAN single point (8 atoms, 810 k-points): 18 s on 4 vCPUs (AMD EPYC).", "Together these used 11 vCPU-minutes."]}}